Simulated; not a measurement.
{"reaction": "[VOF₄(H₂O)]⁻ + HF ⇌ [VF₅(OH)]⁻ + H₂O", "what": "Exchange of hydroxide, oxide or water for HF, to give V(V) with 5 × fluoride, at a net charge of −1", "ligand": {"name": "fluoride", "as_a_neutral_molecule": "HF", "SMILES_without_its_movable_protons,_and_with_its_donors_numbered": "[F-:1]"}, "about": "An equilibrium in water at 25 °C and infinite dilution, of the sort that decides what wet etches, cleans and polishes dissolve and keep in solution. A complex here has one central atom, and is given in its lowest form found, with whatever number of bound waters that has. Ions and ligands are crossed to fill series, so many of these species would really precipitate, polymerise or react further, or form too slowly to be seen, and none of that is considered.", "series": ["Exchange of hydroxide, oxide or water for HF, to give M(V) with 5 × fluoride, at a net charge of −1", "Exchange of hydroxide, oxide or water for L, with a charge of 0, to give V(V) with 5 × L, at a net charge of −1", "Exchange of hydroxide, oxide or water for HF, to give V(V) with n × fluoride, at a net charge of −1", "Exchange of hydroxide, oxide or water for HF, to give V(V) with 5 × fluoride, at a net charge of q"], "method": {"solvent": "There are two models of the water, both inside a continuum. The fuller one gives each solute 12 explicit outer waters, beyond any that are bound to its centre. The other has no outer waters. The continuum has no hydrogen bonds, and hydrates small or highly charged ions too weakly, so without outer waters a reaction that neutralises charge is often too favourable by many powers of ten.", "structures": "The learned potential OrbMol-v2, with a cheap continuum and corrections from DFT, searched the number of bound waters, the donors, the protons' places, the shape and the conformation. The lowest forms were then relaxed in B3LYP-D4 by PySCF, in C-PCM water with SMD's radii, with def2-SVP on H to F, def2-TZVP on heavier atoms (less the main groups' f functions), and diffuse functions on N, chalcogens and halogens. They were ranked by their free energy in ωB97M-V, the main method, less 8 kJ/mol for each bound water, which is our estimate of its gain from outer waters. The lowest was given outer waters, as were any close second and any likely form with one or two more bound waters, which may last only among outer ones. The lowest of those was then taken, by that method and the potential's vibrations, or by DFT's own where those were in doubt. It's used in every method. The model with no outer waters uses the form from which that cluster was begun, which needn't be its own lowest. Except under its clusters, a species is described below as it is with no outer waters.", "outer_waters": "The learned potential searched about 250 arrangements of the outer waters on that form, and B3LYP-D4 relaxed the whole of the likeliest cluster in which the solute keeps its protons and ligands. Its vibrations are from one-sided differences of DFT's forces, less the potential's estimate of their anharmonic error. A solute X has the chemical potential of X(H₂O)₁₂, less that of (H₂O)₁₂ at a twelfth of the liquid's concentration. One minimum so stands for the liquid's many arrangements. Bound waters may come off as it relaxes, which leaves more than 12 outer ones, and those further ones are subtracted at water's own chemical potential. The solute's conformation isn't searched again among the waters, so it may keep an inner hydrogen bond that they would really open. A free ligand, or an ion with only water's ligands, usually has the mean of two or three independent searches. Any CCSD(T) value with outer waters is ωB97M-V's, plus what CCSD(T) changes in the reaction without them, in which each proton is for this counted as H₃O⁺ less H₂O. There is none if a species has another form among the waters.", "free_energies": "All methods share the terms for nuclear motion: a rigid rotor with B3LYP-D4's unscaled harmonic vibrations, from differences of its forces, with Grimme's free-rotor entropy for modes under about 100 cm⁻¹. Small imaginary wavenumbers, which waters' nearly free turns often give, count as real. The terms include the spin's multiplicity and the symmetry number, which for a complex and its clusters is that of its donors on the nearest ideal polyhedron, halved if it's chiral and its ligand isn't. A linear complex has the whole molecule's, if that is larger. Other forms, conformers and orbital degeneracy aren't counted. Solutes are at 1 mol/L, and water is the pure liquid.", "stand_ins": "So it searched again, with a closed-shell element standing in for the centre, for the forms and outer waters of [VOF₄(H₂O)]⁻, and for the forms and outer waters of [VF₅(OH)]⁻. DFT relaxed both results with the real element, and the second was taken if it was clearly lower or a new form.", "energies": "Final energies are single points by PySCF, in the def2-TZVPD basis with density fitting, in SMD's continuum of water at 25 °C, with SMD18's radii for Br and I and at least 2 Å for each metal. Elements past Kr have def2's scalar-relativistic core potentials, and there is no other relativity, no spin–orbit coupling and no counterpoise correction. The second continuum is C-PCM, with 1.2 times the van der Waals radii (1.32 Å for H, and at least 2.4 Å for metals) and no surface tensions. The values in a vacuum are on the same structures. There most ions with two or more negative charges don't bind their last electrons, which only the basis holds in. CCSD(T) is a composite estimate of its basis limit in a vacuum, with ωB97M-V's solvation energy added: Hartree–Fock in quadruple zeta, MP2's correlation extrapolated from triple and quadruple zeta (both by PySCF), and Psi4's DLPNO-CCSD(T) less its local MP2 in triple zeta, with its normal cut-offs, but for a tight one on pairs and looser ones on triples. The bases are jun-cc-pV(n+d)Z for H, B to F and Al to Cl, cc-pwCVnZ for the d block, and aug-cc-pwCVnZ less its highest diffuse shell for the heavier p block, with core potentials from Cu on. The d block's outer cores and the heavier p block's d shells are correlated, and other cores are frozen. On 14 small reactions of ours, the local approximation was 0.014 eV (0.6% of their mean size) from canonical CCSD(T) on average, and at most 0.04 eV (3%), and bound every complex a little too weakly. The local approximation can err more for a metal's oxo ions than for other species. On seven such reactions it was within 0.04 eV of canonical CCSD(T) for four, and off by 1.0, 2.2 and 2.3 powers of ten for the rest, the last being for HMnO₄'s pKa with no outer waters, which it puts at −2.0 against the canonical −4.3 (about 50% off).", "water": "With outer waters, a water molecule's chemical potential is the step from (H₂O)₁₂ to (H₂O)₁₃, by the means of about 16 searches of each. Without them, it's that of one molecule in the continuum, at 55.34 mol/L.", "properties": "Charges, spins and Wiberg's bond orders are of ωB97M-V's orbitals in SMD, in intrinsic atomic orbitals that are built on the free atoms' Hartree–Fock orbitals. The frontier levels are that calculation's too, where the lowest empty one is often a diffuse state, and the dipole is about the centre of mass.", "tests": "Of 464 species that were searched again with twice the starts, 13 came out over 14 kJ/mol lower with outer waters, which is 2.5 powers of ten in a constant, and 13 as much higher. The largest fall was 25 kJ/mol. Of 925 searches of outer waters on ions that had several, 1 ended over 25 kJ/mol above their middle one, or the lower of two. Such a stray is left out, but wouldn't be noticed in a complex with a ligand, which nearly always has only one. In 189 reactions with no outer waters, ωB97M-V/def2-QZVPPD was 2.9 kJ/mol from the main method on average (4.2% of their free energies' mean size). In 189 reactions with no outer waters, ωB97M-V by Psi4 was 0.9 kJ/mol from the main method on average (1.3% of their free energies' mean size).", "runs": "The runs below include those on rival forms, whose warnings needn't apply to the forms that are used."}, "doubts": ["Some of these results are doubtful; see the notes after them."], "no_value_with_outer_waters": "No cluster of [VF₅(OH)]⁻ lasted in DFT: in 5 attempts, a hydroxide or hydronium ion split off.", "results": [{"model": "with no outer waters", "equation": "[VOF₄(H₂O)]⁻ + HF ⇌ [VF₅(OH)]⁻ + H₂O", "known_error": "We found too few measured constants of this sort to check it. As a rough guide, this is the check of our binding constants. Against 553 binding constants that were measured, or follow from measured constants, ωB97M-V's values with no outer waters were 9.3 powers of ten off on average (185% of their mean size), with a mean error of +9.3.", "log₁₀ K of exchange": {"ωB97M-V": -17.1, "PBE0-D3(BJ)": -14.7, "r²SCAN-D4": -10.3, "LC-ωPBE-D3(BJ)": -17.7, "CCSD(T)": -26.4}, "agreement": "The 5 methods agree in sign, and span 16.1, or 94% of ωB97M-V's value. They share the structures and the model of the water, whose errors aren't in that spread.", "in_another_continuum": {"ωB97M-V in C-PCM": -17.4}}], "free_energy's_parts_kJ_per_mol": {"ωB97M-V energy in a vacuum": 75.6, "ωB97M-V SMD solvation": 11.9, "B3LYP-D4 nuclear motion, with spin and symmetry": 10.1, "total with no outer waters": 97.6}, "species": [{"species": "[VOF₄(H₂O)]⁻", "spin": "singlet", "coordination_number": 6, "shape": "distorted octahedral", "opposite_each_other": ["F and F", "F and F", "H₂O and O"], "bonds_to_the_centre": [{"donor": "F", "B3LYP-D4_lengths_Å": [1.82, 1.82, 1.823, 1.824], "ωB97M-V_bond_orders": [0.64, 0.64, 0.63, 0.63]}, {"donor": "O", "B3LYP-D4_lengths_Å": [1.573], "ωB97M-V_bond_orders": [2.07]}, {"donor": "H₂O", "B3LYP-D4_lengths_Å": [2.501], "ωB97M-V_bond_orders": [0.1]}], "ωB97M-V_charges_e": {"V": 1.63, "F, on average": -0.56, "O": -0.43, "H₂O": 0.06}, "most_positive_proton": {"on": "O", "ωB97M-V_charge_e": 0.418, "B3LYP-D4_bond_length_Å": 0.97}, "ωB97M-V_levels_eV": {"highest filled": -11.733, "lowest empty": -0.947}, "ωB97M-V_dipole_D": 4.5, "ωB97M-V_SMD_solvation_energy_kJ_per_mol": -257.7, "CCSD_T1_diagnostic": 0.0286, "B3LYP-D4_zero_point_energy_kJ_per_mol": 93.6, "symmetry_number": 4, "searched": {"relaxations by the learned potential": 704, "constitutions ranked by DFT": 14, "forms that DFT began to relax": 12}, "other_forms": [{"form": "[VOF₄]⁻", "spin": "singlet", "shape": "square pyramidal", "donors": {"F": 4, "O": 1}, "free_energy_above_it_with_no_outer_waters_kJ_per_mol": {"ωB97M-V": -6.5, "PBE0-D3(BJ)": -11.9, "r²SCAN-D4": -4.6, "LC-ωPBE-D3(BJ)": -12.1}}], "its_clusters_with_outer_waters": [{"hydrogen_bonds_given_to_the_outer_waters": 2, "hydrogen_bonds_taken_from_them": 6, "ωB97M-V_charge_on_them_e": -0.1, "B3LYP-D4_bonds_to_the_centre_Å": {"F": [1.821, 1.826, 1.832, 1.849], "O": [1.568], "H₂O": [2.366]}, "ωB97M-V_chemical_potential_less_that_with_no_outer_waters_kJ_per_mol": 4.5}]}, {"species": "HF", "spin": "singlet", "most_positive_proton": {"on": "F", "ωB97M-V_charge_e": 0.511, "B3LYP-D4_bond_length_Å": 0.936}, "ωB97M-V_most_negative_donor's_charge_e": -0.51, "ωB97M-V_levels_eV": {"highest filled": -14.327, "lowest empty": 2.126}, "ωB97M-V_dipole_D": 2.17, "ωB97M-V_SMD_solvation_energy_kJ_per_mol": -17.9, "CCSD_T1_diagnostic": 0.01, "B3LYP-D4_zero_point_energy_kJ_per_mol": 23.4, "symmetry_number": 1, "searched": {"relaxations by the learned potential": 88, "constitutions ranked by DFT": 1, "forms that DFT began to relax": 1}, "its_clusters_with_outer_waters": [{"hydrogen_bonds_given_to_the_outer_waters": 1, "hydrogen_bonds_taken_from_them": 2, "ωB97M-V_charge_on_them_e": 0.17, "ωB97M-V_chemical_potential_less_that_with_no_outer_waters_kJ_per_mol": -12.1}, {"hydrogen_bonds_given_to_the_outer_waters": 1, "hydrogen_bonds_taken_from_them": 1, "ωB97M-V_charge_on_them_e": 0.16, "ωB97M-V_chemical_potential_less_that_with_no_outer_waters_kJ_per_mol": -9.1}, {"hydrogen_bonds_given_to_the_outer_waters": 1, "hydrogen_bonds_taken_from_them": 2, "ωB97M-V_charge_on_them_e": 0.17, "ωB97M-V_chemical_potential_less_that_with_no_outer_waters_kJ_per_mol": -8.6}]}, {"species": "[VF₅(OH)]⁻", "spin": "singlet", "coordination_number": 6, "shape": "octahedral", "opposite_each_other": ["F and F", "F and F", "F and OH"], "bonds_to_the_centre": [{"donor": "F", "B3LYP-D4_lengths_Å": [1.786, 1.809, 1.809, 1.812, 1.83], "ωB97M-V_bond_orders": [0.76, 0.7, 0.7, 0.7, 0.66]}, {"donor": "OH", "B3LYP-D4_lengths_Å": [1.768], "ωB97M-V_bond_orders": [1.11]}], "ωB97M-V_charges_e": {"V": 1.74, "F, on average": -0.51, "OH": -0.21}, "most_positive_proton": {"on": "O", "ωB97M-V_charge_e": 0.436, "B3LYP-D4_bond_length_Å": 0.975}, "ωB97M-V_levels_eV": {"highest filled": -12.026, "lowest empty": -2.066}, "ωB97M-V_dipole_D": 4.36, "ωB97M-V_SMD_solvation_energy_kJ_per_mol": -232.9, "CCSD_T1_diagnostic": 0.031, "B3LYP-D4_zero_point_energy_kJ_per_mol": 61.6, "symmetry_number": 4, "searched": {"relaxations by the learned potential": 704, "constitutions ranked by DFT": 13, "forms that DFT began to relax": 14}, "B3LYP-D4_harmonic_wavenumbers_cm⁻¹": "126 137 157 217 281 290 309 326 337 365 466 482 551 572 586 643 719 3732", "B3LYP-D4_atoms_Å": "V 0.000 0.000 0.000; F -1.008 0.545 -1.370; F 1.471 0.311 -1.005; F 0.110 -1.723 -0.606; F -1.506 -0.525 0.853; F 1.022 -0.551 1.391; O 0.007 1.608 0.735; H 0.465 1.831 1.566"}], "notes_on_the_results": {"doubts": ["[VF₅(OH)]⁻: CCSD's T1 diagnostic is large, at 0.031, so CCSD(T) is less sure than usual."]}, "run_times": ["a search by a learned potential (OrbMol-v2, with a cheap continuum), with single points by B3LYP-D4 in C-PCM water in PySCF, 4 runs (2 to 11 atoms): 18 to 71 s each on 8 vCPUs (AMD EPYC, Intel Xeon).", "relaxation of the likeliest forms by B3LYP-D4 in C-PCM water, in PySCF, 7 runs (2 to 9 atoms): 16 to 219 s each on 4 vCPUs (AMD EPYC).", "a search by a learned potential (OrbMol-v2, with a cheap continuum), with single points and forces by B3LYP-D4 in C-PCM water in PySCF, 2 runs (11 to 12 atoms): 111 to 134 s each on 8 vCPUs (AMD EPYC, Intel Xeon).", "a search by a learned potential (OrbMol-v2, with a cheap continuum and a closed-shell stand-in for the centre), with single points by B3LYP-D4 in C-PCM water in PySCF, 2 runs (9 to 11 atoms): 56 to 64 s each on 8 vCPUs (AMD EPYC, Intel Xeon).", "a search by a learned potential (OrbMol-v2, with a cheap continuum and a closed-shell stand-in for the centre), with single points and forces by B3LYP-D4 in C-PCM water in PySCF, 2 runs (11 to 12 atoms): 109 to 156 s each on 8 vCPUs (AMD EPYC, Intel Xeon).", "vibrations by B3LYP-D4 in C-PCM water, in PySCF, 6 runs (2 to 9 atoms): 5 to 163 s each on 4 vCPUs (AMD EPYC, Intel Xeon).", "def2-TZVPD single points in PySCF, in four functionals in SMD water, and in ωB97M-V also in C-PCM and a vacuum, 9 runs (2 to 9 atoms): 9 to 285 s each on 4 vCPUs (AMD EPYC, Intel Xeon).", "relaxation of the likeliest forms by B3LYP-D4 in C-PCM water, in PySCF, 3 runs (9 to 11 atoms): 65 to 194 s each on 8 vCPUs (AMD EPYC).", "a search for forms with more bound waters by a learned potential (OrbMol-v2, with a cheap continuum), with single points by B3LYP-D4 in C-PCM water in PySCF, 2 runs (11 to 12 atoms): 25 to 28 s each on 8 vCPUs (AMD EPYC).", "a search of outer waters by a learned potential (OrbMol-v2, with a cheap continuum), 7 runs (38 to 45 atoms): 374 to 837 s each on 32 vCPUs (AMD EPYC, Intel Xeon).", "relaxation with outer waters by B3LYP-D4 in C-PCM water, in PySCF, 10 runs (38 to 45 atoms): 313 to 1,622 s each on 16 vCPUs (AMD EPYC, Intel Xeon).", "a search of outer waters by a learned potential (OrbMol-v2, with a cheap continuum), with a closed-shell stand-in for the centre, 3 runs (42 to 45 atoms): 503 to 999 s each on 32 vCPUs (AMD EPYC, Intel Xeon).", "def2-TZVPD single points in PySCF, in three functionals in SMD water, 2 runs (42 to 45 atoms): 974 to 1,238 s each on 16 vCPUs (AMD EPYC, Intel Xeon).", "vibrations with outer waters by B3LYP-D4 in C-PCM water, in PySCF, 5 runs (38 to 45 atoms): 856 to 1,380 s each on 32 vCPUs (AMD EPYC, Intel Xeon).", "def2-TZVPD single points in PySCF, in three functionals in SMD water, 3 runs (38 atoms): 551 to 857 s each on 8 vCPUs (AMD EPYC, Intel Xeon)."]}